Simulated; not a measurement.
{"formula": "TlIn2GaSe4", "space_group": "I222", "property": "orbital make-up of the electronic states", "method": {"name": "r²SCAN+rVV10, with Löwdin's projections of the states", "program": "our DFT code", "known_error": "In our tests on 61 crystals, our DFT code and VASP agreed within 0.05 eV on a centre and 1 point on a share nine times in ten, but another choice of orbitals often changes a share by 10 to 60% of itself, and typically moves a centre by 0.1 eV, or by 0.3 for an early metal's d and 0.7 for a metal's p."}, "notes": ["Our DFT code projects the states on free atoms' orbitals, made orthogonal by Löwdin's method, and our own script averages over energy, so counts and shares are approximate.", "A shell's centre is the mean energy of the middle 80% of its filled states, over all its element's atoms, and its marks are the means around their 10% and 90% points. Its count includes its share of the bonds, so a formally empty shell has one too.", "Energies are from the valence-band top, and states are counted down to −17 eV. A shell may have gaps between its marks, so its centre is a mean and needn't be a level. Weight in a distant band can pull a mark far out, and the centre too.", "The shares of the highest filled and the lowest empty state are means over any states that are degenerate with them. Those within 0.3 eV can differ, since a flatter band nearby can outweigh that state.", "The rest of the states lies in shells that aren't named, such as most elements' outer s, or in no orbital, as between the atoms.", "These states are calculated without spin–orbit coupling, which would split In 5p, Se 4p and Tl 6p, and could mix or swap the make-up of the band edges.", "The remaining notes are on the crystal's structure and ground state.", "The ground state's two gaps alone don't show whether spin–orbit coupling has inverted the bands.", "With spin–orbit coupling a gap in r²SCAN+rVV10 is usually too narrow, unless the bands are inverted, so it needn't be nearer the real one than the gap without."], "caution": "The crystal's structure or ground state is in some doubt; see the notes after the results.", "values": {"filled_shells": {"Tl 6s": {"electrons_per_atom": 1.8, "centre_eV": -5.0, "lower_mark_eV": -6.7, "upper_mark_eV": -1.6}, "Tl 6p": {"electrons_per_atom": 1.0, "centre_eV": null, "lower_mark_eV": null, "upper_mark_eV": -1.9}, "In 5s": {"electrons_per_atom": 1.4, "centre_eV": -4.38, "lower_mark_eV": -8.4, "upper_mark_eV": -0.9}, "In 5p": {"electrons_per_atom": 1.3, "centre_eV": null, "lower_mark_eV": null, "upper_mark_eV": -2.0}, "Ga 4s": {"electrons_per_atom": 1.0, "centre_eV": -7.44, "lower_mark_eV": -13.9, "upper_mark_eV": -5.0}, "Ga 4p": {"electrons_per_atom": 1.7, "centre_eV": null, "lower_mark_eV": null, "upper_mark_eV": -2.3}, "Se 4p": {"electrons_per_atom": 4.5, "centre_eV": -2.85, "lower_mark_eV": -5.9, "upper_mark_eV": -1.3}}, "shares_within_0.3_eV_of_the_valence_band_top_percent": {"Se 4p": 63, "In 5s": 23, "Tl 6s": 9, "In 5p": 1, "Tl 6p": 1, "the rest": 2}, "shares_within_0.3_eV_of_the_conduction_band_bottom_percent": {"In 5p": 40, "Tl 6p": 35, "Se 4p": 7, "Ga 4p": 3, "In 5s": 2, "Ga 4s": 1, "the rest": 13}, "shares_of_the_highest_filled_state_percent": {"Se 4p": 64, "In 5s": 25, "Tl 6s": 9, "Ga 4s": 1, "the rest": 2}, "shares_of_the_lowest_empty_state_percent": {"In 5p": 42, "Tl 6p": 38, "Ga 4p": 3, "Se 4p": 3, "the rest": 14}}, "structure": {"cell": {"a": 6.612, "b": 8.01, "c": 8.045}, "sites": [["Tl", "2a", 0, 0, 0], ["In", "2b", 0.5, 0, 0], ["In", "2d", 0, 0.5, 0], ["Ga", "2c", 0, 0, 0.5], ["Se", "8k", 0.2303, 0.1686, 0.667]], "relaxed_in": "r²SCAN+rVV10", "starting_structure": "a calculated one from the Materials Project"}, "ground_state": {"method": "r²SCAN+rVV10", "program": "our DFT code", "energy_above_hull_meV_per_atom": 49, "magnetic_order": "none"}, "notes_on_the_results": {"notes": ["Part of Tl 6p lies far down, among the s bands, which pull its lower mark down to −13.2 eV, and can pull its centre too, which comes out at −4.61 eV, so neither is given as a value.", "Part of In 5p lies far down, among the s bands, which pull its lower mark down to −13.3 eV, and can pull its centre too, which comes out at −5.48 eV, so neither is given as a value.", "Part of Ga 4p lies far down, among the s bands, which pull its lower mark down to −13.2 eV, and can pull its centre too, which comes out at −6.22 eV, so neither is given as a value.", "The remaining notes are on the crystal's structure and ground state.", "In r²SCAN+rVV10, a gap as narrow as this crystal's is often half the real one, or less."]}, "run_times": {"this_property": ["Our DFT code, r²SCAN+rVV10 single point with density of states (8 atoms, 6×6×6 k-mesh, 11×11×11 k-mesh for the density of states): 45 s on 16 vCPUs (Intel Xeon)."]}}